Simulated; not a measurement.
{"formula": "Ni2Mn3O8", "space_group": "Pmn2_1", "property": "Bader charges", "method": {"name": "r²SCAN+U (U = 2.4 eV on Ni and 1.7 eV on Mn), with Bader's analysis of the density", "program": "our DFT code", "known_error": "In our tests on over 100 crystals, our DFT code's and VASP's mean charges of an element differed by 0.01 e in the median, and by about 0.3 e at most, in perchlorates, where our DFT code's match a calculation with all the electrons."}, "notes": ["Sites are numbered by element in the order of the structure's list, and are given only where an element's atoms differ by 0.05 e or more.", "A Bader charge is not an oxidation state: in a salt it's usually smaller, and in an alloy it also counts how the atoms share the space.", "Our own script averages the atoms' charges, and gives any maximum of the density on a bond between two like atoms of a non-metal or metalloid to those atoms.", "The remaining notes are on the crystal's structure and ground state.", "In our tests on oxides, the gap in r²SCAN with a U missed measured ones by 0.5 eV on average, and was about as often too wide as too narrow.", "r²SCAN+U can choose the wrong magnetic order, or give one to a crystal that really has none."], "caution": "The crystal's structure or ground state is in some doubt; see the notes after the results.", "structure": {"cell": {"a": 5.698, "b": 4.888, "c": 9.315}, "sites": [["Ni", "2a", 0, 0.1868, 0], ["Ni", "2a", 0, 0.2104, 0.4096], ["Mn", "2a", 0, 0.7948, 0.7204], ["Mn", "4b", 0.2397, 0.6973, 0.2159], ["O", "2a", 0, 0.1227, 0.6129], ["O", "2a", 0, 0.4626, 0.8256], ["O", "2a", 0, 0.563, 0.3257], ["O", "2a", 0, 0.8381, 0.1065], ["O", "4b", 0.2263, -0.012, 0.8377], ["O", "4b", 0.235, 0.6244, 0.6099]], "relaxed_in": "r²SCAN+U (U = 2.4 eV on Ni and 1.7 eV on Mn)", "starting_structure": "a guess, made by putting other elements into another crystal's structure, and relaxing or resizing it with learned potentials"}, "values": {"mean_charges_e": {"Ni": 1.39, "Mn": 2.0, "O": -1.1}, "charges_of_unlike_sites_e": {"O1": -1.15, "O2": -1.13, "O3": -1.04, "O4": -1.06, "O5": -1.13, "O6": -1.07}, "mean_basin_volumes_Å3": {"Ni": 9.7, "Mn": 6.6, "O": 11.3}}, "ground_state": {"method": "r²SCAN+U", "program": "our DFT code", "energy_above_hull_meV_per_atom": 35, "magnetic_order": "ferrimagnetic"}, "notes_on_the_results": {"notes": ["The remaining notes are on the crystal's structure and ground state.", "Another structure of this formula, one from OQMD in space group C2/m, lies 6 meV per atom below the crystal."]}, "run_times": {"this_property": ["Our DFT code, r²SCAN+U single point with Bader charges (26 atoms, 144 k-points, spin-polarised): 1.9 min on 16 vCPUs (AMD EPYC)."]}}